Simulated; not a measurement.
{"series": "Permittivity and gap: Ruddlesden–Popper Caₙ₊₁HfₙO₃ₙ₊₁, as a (001) film at +2% biaxial strain", "what_changes": "n", "about": "These values are gathered from the members' own records, and the series may have further members that aren't given here. A pair of members is compared in the methods that have both. The methods disagree on it if two put it in opposite orders, each by more than any stated margin, and it's otherwise too close to tell if one is within that margin. Signs are counted likewise. A percentage is null where the mean size is within the margin. Agreement between methods doesn't show that they're right.", "quantities": [{"quantity": "1000 over the static permittivity normal to the film", "methods_and_checks": ["DFT in VASP at 0 K, in small ordered cells, from structures that the learned potential PET-MAD proposed. Each functional has its own relaxations. A ferroelectric cell's permittivity is that of one frozen domain. So a dopant or strain that makes it more polar can lower it here, and yet raise it at room temperature, by bringing the Curie point nearer. No such permittivity has a check against measurements. Of the checks against measurements that bear on such cells, r²SCAN+rVV10 passed 2 and missed 1, as the members' records say."], "members": [{"member": "1", "r²SCAN+rVV10": 78.1, "PBEsol": 73.7, "LDA": 75.5}, {"member": "2", "note": "By formal charges, its ions' shifts give a polarisation in µC/cm² of 14.1 in r²SCAN+rVV10, 14.7 in PBEsol and 15.2 in the LDA.", "r²SCAN+rVV10": 58.4, "PBEsol": 53.0, "LDA": 54.2}, {"member": "3", "note": "Its own record lists a doubt.", "r²SCAN+rVV10": 52.1, "PBEsol": 47.0, "LDA": 48.7}, {"member": "∞, the perovskite", "r²SCAN+rVV10": 45.8, "PBEsol": 42.1, "LDA": 45.2}], "agreement": {"margin": 0.7, "all methods": {"on_each_member's_sign": {"agree": 4, "disagree": 0}, "on_each_pair's_order": {"agree": 6, "disagree": 0}}, "PBEsol against r²SCAN+rVV10": {"on_each_member's_sign": {"agree": 4, "disagree": 0}, "on_each_pair's_order": {"agree": 6, "disagree": 0}, "mean_difference": -4.65, "mean_absolute_difference_as_percent_of_the_mean_size": 7.9, "mean_absolute_difference_in_changes_between_members_as_percent_of_their_mean_size": 5.6}, "LDA against r²SCAN+rVV10": {"on_each_member's_sign": {"agree": 4, "disagree": 0}, "on_each_pair's_order": {"agree": 6, "disagree": 0}, "mean_difference": -2.7, "mean_absolute_difference_as_percent_of_the_mean_size": 4.6, "mean_absolute_difference_in_changes_between_members_as_percent_of_their_mean_size": 11.2}}}, {"quantity": "1000 over the mean static permittivity", "methods_and_checks": ["DFT in VASP at 0 K, in small ordered cells, from structures that the learned potential PET-MAD proposed. Each functional has its own relaxations. A ferroelectric cell's permittivity is that of one frozen domain. So a dopant or strain that makes it more polar can lower it here, and yet raise it at room temperature, by bringing the Curie point nearer. No such permittivity has a check against measurements. Of the checks against measurements that bear on such cells, r²SCAN+rVV10 passed 2 and missed 1, as the members' records say."], "members": [{"member": "1", "r²SCAN+rVV10": 51.1, "PBEsol": 46.3, "LDA": 49.8}, {"member": "2", "note": "By formal charges, its ions' shifts give a polarisation in µC/cm² of 14.1 in r²SCAN+rVV10, 14.7 in PBEsol and 15.2 in the LDA.", "r²SCAN+rVV10": 43.0, "PBEsol": 38.5, "LDA": 41.7}, {"member": "3", "note": "Its own record lists a doubt.", "r²SCAN+rVV10": 40.2, "PBEsol": 35.9, "LDA": 39.2}, {"member": "∞, the perovskite", "r²SCAN+rVV10": 27.4, "PBEsol": 23.0, "LDA": 24.8}], "agreement": {"margin": 0.5, "all methods": {"on_each_member's_sign": {"agree": 4, "disagree": 0}, "on_each_pair's_order": {"agree": 6, "disagree": 0}}, "PBEsol against r²SCAN+rVV10": {"on_each_member's_sign": {"agree": 4, "disagree": 0}, "on_each_pair's_order": {"agree": 6, "disagree": 0}, "mean_difference": -4.5, "mean_absolute_difference_as_percent_of_the_mean_size": 11.1, "mean_absolute_difference_in_changes_between_members_as_percent_of_their_mean_size": 2.2}, "LDA against r²SCAN+rVV10": {"on_each_member's_sign": {"agree": 4, "disagree": 0}, "on_each_pair's_order": {"agree": 6, "disagree": 0}, "mean_difference": -1.55, "mean_absolute_difference_as_percent_of_the_mean_size": 3.8, "mean_absolute_difference_in_changes_between_members_as_percent_of_their_mean_size": 6.5}}}, {"quantity": "the permittivity between fields of ±1 MV/cm normal to the film", "methods_and_checks": ["DFT in VASP at 0 K, in small ordered cells, from structures that the learned potential PET-MAD proposed. Each functional has its own relaxations. For such cells it has no check against measurements."], "members": [{"member": "1", "r²SCAN+rVV10": 12.8, "PBEsol": 13.6, "LDA": 13.2}, {"member": "2", "r²SCAN+rVV10": 17.1, "PBEsol": 18.8, "LDA": 18.4}, {"member": "3", "note": "Its own record lists a doubt.", "r²SCAN+rVV10": 19.2, "PBEsol": 21.3, "LDA": 20.6}, {"member": "∞, the perovskite", "r²SCAN+rVV10": 21.8, "PBEsol": 23.7, "LDA": 22.1}], "agreement": {"margin": 0.7, "all methods": {"on_each_member's_sign": {"agree": 4, "disagree": 0}, "on_each_pair's_order": {"agree": 6, "disagree": 0}}, "PBEsol against r²SCAN+rVV10": {"on_each_member's_sign": {"agree": 4, "disagree": 0}, "on_each_pair's_order": {"agree": 6, "disagree": 0}, "mean_difference": 1.62, "mean_absolute_difference_as_percent_of_the_mean_size": 9.2, "mean_absolute_difference_in_changes_between_members_as_percent_of_their_mean_size": 14.1}, "LDA against r²SCAN+rVV10": {"on_each_member's_sign": {"agree": 4, "disagree": 0}, "on_each_pair's_order": {"agree": 6, "disagree": 0}, "mean_difference": 0.85, "mean_absolute_difference_as_percent_of_the_mean_size": 4.8, "mean_absolute_difference_in_changes_between_members_as_percent_of_their_mean_size": 14.4}}}, {"quantity": "the gap, in eV", "methods_and_checks": ["DFT in VASP at 0 K, in small ordered cells, from structures that the learned potential PET-MAD proposed. Each functional has its own relaxations, but for the hybrids and any G₀W₀, which are on the r²SCAN+rVV10 structures. Of the checks against measurements that bear on such cells, HSE06 passed 1 and missed none, as the members' records say."], "members": [{"member": "1", "r²SCAN+rVV10": 4.73, "PBEsol": 4.16, "LDA": 4.12, "HSE06": 5.88, "dielectric-dependent hybrid": 6.62}, {"member": "2", "r²SCAN+rVV10": 4.89, "PBEsol": 4.29, "LDA": 4.24, "HSE06": 6.02, "dielectric-dependent hybrid": 6.68}, {"member": "3", "note": "Its own record lists a doubt.", "r²SCAN+rVV10": 4.87, "PBEsol": 4.27, "LDA": 4.25, "HSE06": 6.0, "dielectric-dependent hybrid": 6.61}, {"member": "∞, the perovskite", "r²SCAN+rVV10": 4.96, "PBEsol": 4.37, "LDA": 4.35, "HSE06": 6.1, "dielectric-dependent hybrid": 6.62}], "agreement": {"margin": 0.02, "all methods": {"on_each_member's_sign": {"agree": 4, "disagree": 0}, "on_each_pair's_order": {"agree": 1, "disagree": 1, "too_close_to_tell": 4}}, "PBEsol against r²SCAN+rVV10": {"on_each_member's_sign": {"agree": 4, "disagree": 0}, "on_each_pair's_order": {"agree": 5, "disagree": 0, "too_close_to_tell": 1}, "mean_difference": -0.59, "mean_absolute_difference_as_percent_of_the_mean_size": 12.1, "mean_absolute_difference_in_changes_between_members_as_percent_of_their_mean_size": 14.1}, "LDA against r²SCAN+rVV10": {"on_each_member's_sign": {"agree": 4, "disagree": 0}, "on_each_pair's_order": {"agree": 5, "disagree": 0, "too_close_to_tell": 1}, "mean_difference": -0.623, "mean_absolute_difference_as_percent_of_the_mean_size": 12.8, "mean_absolute_difference_in_changes_between_members_as_percent_of_their_mean_size": 18.3}, "HSE06 against r²SCAN+rVV10": {"on_each_member's_sign": {"agree": 4, "disagree": 0}, "on_each_pair's_order": {"agree": 5, "disagree": 0, "too_close_to_tell": 1}, "mean_difference": 1.14, "mean_absolute_difference_as_percent_of_the_mean_size": 23.4, "mean_absolute_difference_in_changes_between_members_as_percent_of_their_mean_size": 9.9}, "dielectric-dependent hybrid against r²SCAN+rVV10": {"on_each_member's_sign": {"agree": 4, "disagree": 0}, "on_each_pair's_order": {"agree": 1, "disagree": 1, "too_close_to_tell": 4}, "mean_difference": 1.77, "mean_absolute_difference_as_percent_of_the_mean_size": 36.4, "mean_absolute_difference_in_changes_between_members_as_percent_of_their_mean_size": 104.2}}}]}